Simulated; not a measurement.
{"formula": "La2RhSn3", "space_group": "Cm", "property": "electric field gradients and quadrupole couplings", "method": {"name": "r²SCAN", "program": "dft", "known_error": "In our tests on 74 crystals, 83 quadrupole couplings of various elements lay typically 10% from the measured ones, and within 25% four times in five, though small ones can be far off."}, "notes": ["The gradients are for atoms at rest. Vzz is the tensor's principal value of largest size. A coupling is the size of eQVzz/h, for the isotope's tabulated quadrupole moment Q (Stone, IAEA, INDC(NDS)-0833, 2021). A site's number counts its element's sites in the structure's order.", "Spin–orbit coupling is left out, which can move the gradients at and beside Sn. In our tests it moved some heavy elements' by next to nothing, and Bi's in Bi₂Se₃ by over half."], "caution": "Some of these results are doubtful; see the notes after them.", "structure": {"cell": {"a": 11.54, "b": 4.762, "c": 7.639, "beta": 130.66}, "sites": [["La", "2a", 0, 0, 0], ["La", "2a", 0.1222, 0, 0.596], ["Rh", "2a", 0.3756, 0, 0.5599], ["Sn", "2a", 0.3782, 0, 0.2052], ["Sn", "2a", 0.6686, 0, 0.929], ["Sn", "2a", 0.7504, 0, 0.417]], "relaxed_in": "r²SCAN", "starting_structure": "a calculated one from the Alexandria database"}, "values": {"sites": {"La1": {"Vzz_1e21_V_per_m2": -3.64, "asymmetry": 0.98, "isotope": "139La", "quadrupole_coupling_size_MHz": 18.1, "highest_NQR_line_MHz": 3.48}, "La2": {"Vzz_1e21_V_per_m2": -10.5, "asymmetry": 0.9, "Vzz_axis": "towards a neighbouring Rh", "isotope": "139La", "quadrupole_coupling_size_MHz": 52.4, "highest_NQR_line_MHz": 10.3}, "Rh": {"Vzz_1e21_V_per_m2": -3.53, "asymmetry": 0.57}, "Sn1": {"Vzz_1e21_V_per_m2": -11.5, "asymmetry": 0.35}, "Sn2": {"Vzz_1e21_V_per_m2": -9.87, "asymmetry": 0.29}, "Sn3": {"Vzz_1e21_V_per_m2": -22.6, "asymmetry": 0.98}}}, "ground_state": {"method": "r²SCAN", "program": "dft", "energy_above_hull_meV_per_atom": 85, "magnetic_order": "none"}, "notes_on_the_results": {"notes": ["At Rh, Sn1, Sn2 and Sn3, a coarser mesh of k-points may change the gradient by up to a quarter, or by 0.04 × 10²¹ V/m² where it is small.", "Where the asymmetry is near 1, Vzz's sign and axis say little.", "The remaining notes are on the crystal's structure and ground state.", "Another structure of this formula, one built by analogy with a form of La₂RhSi₃, in space group P6_3/mmc, lies 39 meV per atom below the crystal."]}, "run_times": {"this_property": ["r²SCAN single point with electric field gradients, 2 runs (6 atoms): 25 s (1,176 k-points) and 46 s (2,673 k-points) on 16 vCPUs (AMD EPYC)."]}}